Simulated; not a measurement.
{"formula": "Mg2HgCdS4", "space_group": "I-42m", "property": "point defect", "of": {"defect": "Hg on Cd's site"}, "method": {"name": "HSE06 supercell at one k-point, with the atoms held where r²SCAN left them after a search in PBEsol, and corrected for its size", "program": "VASP 6.6.1, with our DFT code for the band gap and the permittivities, and pydefect 0.10.1 for the correction"}, "notes": ["Charges from +2 to −2 were calculated, in a supercell of 48 atoms whose images lie 10.8 Å apart. There, at one mean-value k-point, away from Γ, VASP relaxed 17 defect structures with PBEsol, and then, with r²SCAN, the best at each charge that the defect held. A relaxation stops, often at its first step in the second functional, once it is predicted to gain under 4 meV more in the first or 8 meV in the second, and that gain is counted. One that runs out of steps may have up to 50 meV left. The size correction (after Kumagai and Oba) uses a static permittivity of 8.8 to 9.6 by axis.", "VASP then ran HSE06 on three of the defect's structures and on the perfect cell, with the atoms held. Those are the states that were stable in r²SCAN or might become so, and the hybrid hasn't tested any other charge. The valence-band top is the perfect cell's highest level, moved by r²SCAN's step from its k-point to the true top, and the gap of 2.6 eV is HSE06's by our DFT code. These values leave out spin–orbit coupling, which hardly changes the ground state's gap.", "An electron that might trap itself beside it wasn't sought. This Hg has no valence electron left to give once the defect's charge is 0, so at +2 the further holes are on the host's atoms. Only the nearest neighbours are listed, so longer bonds may be left out.", "The remaining notes are on the crystal's structure and ground state.", "The gap in r²SCAN is typically 20 to 30% too narrow, by our tests."], "caution": "Some of these results are doubtful; see the notes after them.", "structure": {"cell": {"a": 5.799, "c": 11.475}, "sites": [["Mg", "4d", 0, 0.5, 0.25], ["Hg", "2a", 0, 0, 0], ["Cd", "2b", 0, 0, 0.5], ["S", "8i", 0.2479, 0.2479, 0.3673]], "relaxed_in": "r²SCAN", "starting_structure": "a calculated one from the Alexandria database"}, "values": {"host_band_gap_eV": 2.58, "stable_charges": [2, 0], "transition_levels": [{"charges": "+2/0", "above_valence_band_eV": 0.34, "below_conduction_band_eV": 2.25}]}, "ground_state": {"method": "r²SCAN", "program": "our DFT code", "energy_above_hull_meV_per_atom": 27, "magnetic_order": "none"}, "notes_on_the_results": {"notes": ["As the Fermi level rises through the gap, the defect's charge goes from +2 to 0. (+2/0) lies 0.34 eV above the valence-band top and 2.25 eV below the conduction-band bottom. It takes more than one electron at once (negative U), and there the charge +1 lies 0.61 eV higher. No negative state was found to be stable in the gap.", "Counting from the valence-band top, the study from r²SCAN's energies, in the same gap, has (+2/0) at 0.25 eV.", "At a charge of 0, it has 4 S at 2.57 Å, where Cd had 4 S at 2.54 Å. At a charge of +2, it has 3 S at 2.37 to 2.89 Å, where Cd had 4 S at 2.54 Å (of which 1 S is now 2.96 Å away), and lies 1.1 Å off the site, and 2 S atoms have moved 1.0 Å off their sites, and two S have formed a bond of 2.13 Å.", "HSE06 often makes so wide a gap too narrow, by a few tenths of an eV or, in the widest, by over 2 eV, so levels may lie further from one edge or both than is given, and one just inside the true gap may be missed."], "on_the_method": {"known_error": "This sort of defect wasn't checked systematically, but donors' levels deeper than 0.1 eV were 0.3 eV from measured ones on average, and anion vacancies' 0.5 eV."}}, "run_times": {"this_property": ["Our DFT code, r²SCAN single point (8 atoms, 75 k-points): 7 s on 4 vCPUs (AMD EPYC).", "Our DFT code, HSE06 single point with band energies (8 atoms, 75 k-points, bands at 1 k-point): 42 s on 16 vCPUs (AMD EPYC).", "Our DFT code, r²SCAN single point with band energies (8 atoms, 5×5×5 k-mesh, bands at 4 k-points): 7 s on 4 vCPUs (AMD EPYC).", "Our DFT code, r²SCAN DFPT Γ-point phonons, permittivity and Born charges with their ground state (8 atoms, 75 k-points, further k-points of its own for the field's response): 22 s on 16 vCPUs (AMD EPYC).", "pydefect, finite-size charge corrections, 18 runs: 2 to 6 s each on 4 vCPUs (AMD EPYC), summing to 68 s.", "Its runs, timed or not, include those on the perfect crystal, and the semilocal search for the defect's structures."]}}